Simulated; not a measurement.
{"material": "amorphous Ta₀.₉Nb₀.₁O₂.₅ on Si", "family": "amorphous insulators on silicon, germanium and other cubic channels", "design": {"channel": "Si", "host": "Ta", "guest": "Nb", "share": 0.1, "nitrogen": 0}, "what": "one periodic stack of amorphous Ta₀.₉Nb₀.₁O₂.₅ and Si(001), with two interfaces", "formula": "Nb3Ta27O91Si88", "method": "A stack is periodic, with two abrupt interfaces on Si(001), and has no native oxide, interlayer, hydrogen or fixed charge. The insulator has just enough extra anions to take the electrons of the faces' cut bonds. The insulator was melted and quenched between the faces by the learned potential PET-MAD, with every mass set to 25 u, under restraints that keep the channel whole, its back bonds free of anions, the anions apart and the film unpolarised. Then r²SCAN relaxed it for up to about eight steps at one k-point, with the channel's inner planes held, and lined up the two sides by the potentials at their atoms. The insulator's edges are medians over 6 cells of the glass alone, which PET-MAD quenched and r²SCAN relaxed. They are from PBE0 with 1/ε∞ of exact exchange, in one snapshot of PET-MAD's zero-point and 300 K vibrations. The channel's edges are HSE06's at r²SCAN's lattice, with the valence edge raised as spin–orbit coupling raises r²SCAN's. The code is our DFT code, but for the channel's lattice and spin–orbit shift and the glass's ε∞, which are VASP's.", "check_against_measurements": {"summary": "This method failed its check, against internal photoemission from one group on 12 channels and photoemission from seven groups on silicon. Between channels, a change in the insulator's conduction edge over the channel's valence edge was 0.68 eV off (root mean square), where 0.5 was allowed and predicting no change gives 0.70. A change of insulator was 0.69 eV off for electrons, against 0.64, and 0.87 for holes, against 0.92. Without silica, both were about twice as far off as predicting no change. Against internal photoemission, the conduction edges of insulators other than silica lay 0.5 eV too low on silicon, on average, and 0.5 eV too high on germanium. Barriers for holes were 0.7 eV too high on average, and Al₂O₃'s and HfO₂'s on silicon 0.9 to 2.3 eV too high. Nine of the alloy channels weren't compared, SiGe among them. The channel's gap, which the barrier for electrons subtracts, is unchecked, as are the density, the permittivity and the bonds.", "properties": {}}, "caveats": ["The potential feels no long-range field, and it sets where the ions near the interface end up, and so the interface's dipole. Melting eight pairs again in r²SCAN moved their mean barriers by up to 0.7 eV, and the standard errors leave that out.", "A stack has a gap if r²SCAN gives it over 0.3 eV at its one k-point. The others are averaged in, and the mean is unsound if they are the majority.", "By our own rule, a cell is partly crystallised if its cations' strongest Bragg peak is over half a perfect crystal's. Glassy ones have 0.15 to 0.4 of it, and some lie between.", "The hybrid's gaps of these glasses can miss those of real films by about 2 eV either way. Silica's is 9.9 eV against a measured 8.9 (Afanas'ev and Stesmans, 2000)."], "against_photoemission": "This very pair wasn't compared. In the check's Ta₂O₅ on Si, the barrier for holes is 0.53 eV above one group's measured value. This design may miss by another amount.", "this_stack": {"electron_barrier_ev": 0.91, "hole_barrier_ev": 3.424, "r2scan_gap_at_one_k_point_ev": 1.132}, "mean_of_all_stacks": {"electron_barrier_ev": 0.449, "hole_barrier_ev": 3.884, "percent_with_a_gap": 70.0}, "partly_crystallised": false, "strongest_bragg_peak_of_the_cations": 0.235, "mean_atom_of_the_channel_faces": {"bonds_to_insulator_anions": 2.0, "bonds_to_insulator_cations": 0.0, "bonds_along_the_face": 0.0, "share_with_under_four_bonds": 0.0}, "largest_force_left_ev_angstrom": 0.054, "quench_ps": 13.8, "structure_from_learned_potential": {"lattice_angstrom": [[10.88, 0.0, 0.0], [0.0, 10.88, 0.0], [0.0, 0.0, 31.075]], "sites_fractional": [["Si", 0.0118, 0.0291, 0.4396], ["Si", 0.22, 0.2383, 0.4382], ["Si", 0.0165, 0.5244, 0.4374], ["Si", 0.214, 0.7376, 0.4395], ["Si", 0.5237, 0.0268, 0.4369], ["Si", 0.7333, 0.2339, 0.4399], ["Si", 0.5192, 0.5285, 0.4418], ["Si", 0.722, 0.7395, 0.4411], ["Si", 0.1211, 0.3806, 0.3932], ["Si", 0.3713, 0.1308, 0.3965], ["Si", 0.1158, 0.8813, 0.3952], ["Si", 0.3706, 0.6316, 0.3985], ["Si", 0.6244, 0.3812, 0.3977], ["Si", 0.8721, 0.1299, 0.3941], ["Si", 0.6227, 0.8783, 0.394], ["Si", 0.87, 0.6329, 0.3969], ["Si", 0.9982, 0.2527, 0.35], ["Si", 0.2512, 0.0004, 0.3518], ["Si", 0.996, 0.7525, 0.351], ["Si", 0.2532, 0.5024, 0.3514], ["Si", 0.4993, 0.254, 0.3522], ["Si", 0.7515, 0.9997, 0.3505], ["Si", 0.4964, 0.7512, 0.3515], ["Si", 0.7513, 0.5013, 0.3521], ["Si", 0.125, 0.125, 0.3063], ["Si", 0.375, 0.375, 0.3063], ["Si", 0.125, 0.625, 0.3063], ["Si", 0.375, 0.875, 0.3063], ["Si", 0.625, 0.125, 0.3063], ["Si", 0.875, 0.375, 0.3063], ["Si", 0.625, 0.625, 0.3063], ["Si", 0.875, 0.875, 0.3063], ["Si", 0.0, 0.0, 0.2626], ["Si", 0.25, 0.25, 0.2626], ["Si", 0.0, 0.5, 0.2626], ["Si", 0.25, 0.75, 0.2626], ["Si", 0.5, 0.0, 0.2626], ["Si", 0.75, 0.25, 0.2626], ["Si", 0.5, 0.5, 0.2626], ["Si", 0.75, 0.75, 0.2626], ["Si", 0.125, 0.375, 0.2188], ["Si", 0.375, 0.125, 0.2188], ["Si", 0.125, 0.875, 0.2188], ["Si", 0.375, 0.625, 0.2188], ["Si", 0.625, 0.375, 0.2188], ["Si", 0.875, 0.125, 0.2188], ["Si", 0.625, 0.875, 0.2188], ["Si", 0.875, 0.625, 0.2188], ["Si", 0.0, 0.25, 0.1751], ["Si", 0.25, 0.0, 0.1751], ["Si", 0.0, 0.75, 0.1751], ["Si", 0.25, 0.5, 0.1751], ["Si", 0.5, 0.25, 0.1751], ["Si", 0.75, 0.0, 0.1751], ["Si", 0.5, 0.75, 0.1751], ["Si", 0.75, 0.5, 0.1751], ["Si", 0.125, 0.125, 0.1313], ["Si", 0.375, 0.375, 0.1313], ["Si", 0.125, 0.625, 0.1313], ["Si", 0.375, 0.875, 0.1313], ["Si", 0.625, 0.125, 0.1313], ["Si", 0.875, 0.375, 0.1313], ["Si", 0.625, 0.625, 0.1313], ["Si", 0.875, 0.875, 0.1313], ["Si", 0.0031, 0.9936, 0.0892], ["Si", 0.2547, 0.2486, 0.087], ["Si", 0.001, 0.4961, 0.0878], ["Si", 0.2565, 0.7463, 0.0868], ["Si", 0.503, 0.9944, 0.0867], ["Si", 0.7503, 0.2523, 0.0875], ["Si", 0.503, 0.4953, 0.0857], ["Si", 0.7527, 0.7493, 0.0873], ["Si", 0.1254, 0.3709, 0.044], ["Si", 0.3823, 0.1234, 0.0432], ["Si", 0.1262, 0.8691, 0.0448], ["Si", 0.3823, 0.6226, 0.041], ["Si", 0.6291, 0.3721, 0.0399], ["Si", 0.8803, 0.1227, 0.0485], ["Si", 0.6279, 0.8681, 0.0417], ["Si", 0.8773, 0.6215, 0.0445], ["Si", 0.0214, 0.2194, 0.0032], ["Si", 0.2316, 0.0168, 0.0048], ["Si", 0.0258, 0.719, 0.0017], ["Si", 0.2325, 0.5139, 0.002], ["Si", 0.5296, 0.2182, 0.9972], ["Si", 0.7441, 0.017, 0.0048], ["Si", 0.5302, 0.7209, 0.9953], ["Si", 0.7427, 0.5166, 0.9982], ["Ta", 0.6926, 0.9999, 0.6691], ["O", 0.1182, 0.4292, 0.6299], ["O", 0.6545, 0.9034, 0.7253], ["O", 0.5251, 0.128, 0.5917], ["O", 0.3525, 0.3593, 0.6629], ["O", 0.9213, 0.8538, 0.7417], ["O", 0.7526, 0.3095, 0.8039], ["O", 0.5374, 0.6727, 0.8656], ["O", 0.2464, 0.858, 0.8672], ["O", 0.663, 0.0886, 0.7904], ["O", 0.9643, 0.4022, 0.7781], ["Ta", 0.4852, 0.8236, 0.7087], ["O", 0.5253, 0.8972, 0.8392], ["O", 0.9102, 0.238, 0.8655], ["Ta", 0.1987, 0.9849, 0.9046], ["O", 0.7275, 0.0777, 0.8714], ["Ta", 0.2969, 0.0416, 0.7408], ["O", 0.1158, 0.1342, 0.4506], ["Ta", 0.6379, 0.2641, 0.6009], ["O", 0.0082, 0.9954, 0.6666], ["O", 0.2491, 0.8179, 0.4831], ["O", 0.88, 0.8247, 0.5684], ["O", 0.7264, 0.8191, 0.9048], ["Nb", 0.2163, 0.4547, 0.9001], ["O", 0.2414, 0.637, 0.633], ["Ta", 0.4917, 0.0357, 0.5409], ["O", 0.952, 0.4537, 0.4773], ["O", 0.1038, 0.9146, 0.59], ["O", 0.7571, 0.8504, 0.8081], ["O", 0.4525, 0.4658, 0.809], ["Ta", 0.5873, 0.163, 0.9008], ["O", 0.2689, 0.4457, 0.5572], ["Ta", 0.9213, 0.7909, 0.8009], ["O", 0.5983, 0.3332, 0.6547], ["O", 0.0569, 0.4164, 0.9047], ["Ta", 0.9743, 0.8434, 0.6299], ["O", 0.5206, 0.3542, 0.566], ["O", 0.0329, 0.2468, 0.5373], ["O", 0.6668, 0.9938, 0.5391], ["Ta", 0.2118, 0.7101, 0.832], ["O", 0.768, 0.8084, 0.4848], ["O", 0.4156, 0.1798, 0.5222], ["O", 0.678, 0.549, 0.7969], ["Ta", 0.3829, 0.3629, 0.5254], ["O", 0.5094, 0.2244, 0.8521], ["O", 0.3162, 0.1596, 0.6974], ["Ta", 0.6138, 0.9292, 0.7868], ["O", 0.9532, 0.2565, 0.959], ["O", 0.7154, 0.2785, 0.9156], ["O", 0.2728, 0.9533, 0.9594], ["Ta", 0.1227, 0.4504, 0.7622], ["O", 0.4128, 0.6718, 0.6965], ["Nb", 0.8765, 0.3466, 0.9135], ["O", 0.8172, 0.9707, 0.9624], ["O", 0.7965, 0.2735, 0.4855], ["Ta", 0.8955, 0.8756, 0.9176], ["O", 0.4791, 0.9693, 0.4824], ["O", 0.1089, 0.329, 0.7102], ["O", 0.8085, 0.0799, 0.7088], ["Ta", 0.8248, 0.9273, 0.5271], ["O", 0.909, 0.0562, 0.5657], ["O", 0.8106, 0.8753, 0.649], ["O", 0.9398, 0.8076, 0.8629], ["O", 0.2444, 0.3473, 0.7801], ["O", 0.228, 0.621, 0.8869], ["O", 0.0046, 0.6719, 0.612], ["Ta", 0.1903, 0.3037, 0.6593], ["O", 0.338, 0.1345, 0.7892], ["O", 0.8418, 0.4786, 0.8685], ["O", 0.2542, 0.1239, 0.8856], ["O", 0.4872, 0.7715, 0.9483], ["Ta", 0.4785, 0.2617, 0.6944], ["O", 0.1286, 0.037, 0.7454], ["Ta", 0.8093, 0.1541, 0.8232], ["O", 0.6288, 0.1292, 0.4511], ["O", 0.3525, 0.6961, 0.8017], ["O", 0.5562, 0.1124, 0.6915], ["O", 0.9473, 0.9799, 0.4842], ["O", 0.9874, 0.4858, 0.5579], ["O", 0.5322, 0.0005, 0.9152], ["O", 0.555, 0.7387, 0.7635], ["Ta", 0.906, 0.3569, 0.5271], ["O", 0.4896, 0.2394, 0.9474], ["Nb", 0.1185, 0.5646, 0.5878], ["O", 0.1728, 0.5794, 0.7236], ["Ta", 0.2265, 0.8626, 0.5414], ["O", 0.9207, 0.0692, 0.7886], ["O", 0.7808, 0.3285, 0.5705], ["Ta", 0.2329, 0.7027, 0.6861], ["O", 0.1304, 0.6183, 0.9879], ["O", 0.6217, 0.6332, 0.455], ["O", 0.1858, 0.6998, 0.5534], ["O", 0.1012, 0.802, 0.7982], ["Ta", 0.072, 0.0997, 0.5695], ["Ta", 0.8244, 0.4683, 0.8104], ["O", 0.2813, 0.4494, 0.9574], ["O", 0.5485, 0.8858, 0.6567], ["Ta", 0.522, 0.6228, 0.8085], ["O", 0.0235, 0.9942, 0.91], ["O", 0.8194, 0.469, 0.9574], ["O", 0.3017, 0.3584, 0.8616], ["O", 0.4846, 0.3019, 0.7515], ["O", 0.1299, 0.121, 0.9907], ["O", 0.4445, 0.9447, 0.7568], ["O", 0.636, 0.6172, 0.9854], ["O", 0.3053, 0.8766, 0.7017], ["O", 0.1785, 0.033, 0.5282], ["O", 0.1417, 0.5546, 0.8116], ["O", 0.6418, 0.1182, 0.9894], ["O", 0.7254, 0.124, 0.6278], ["Ta", 0.394, 0.2983, 0.8103], ["Ta", 0.5613, 0.8343, 0.8959], ["O", 0.2678, 0.3135, 0.4797], ["O", 0.1183, 0.6275, 0.4541], ["O", 0.4654, 0.4716, 0.4867], ["O", 0.9029, 0.6283, 0.7923], ["O", 0.1447, 0.1745, 0.6188], ["Ta", 0.959, 0.0105, 0.7248], ["O", 0.3815, 0.9086, 0.5621], ["O", 0.0786, 0.7795, 0.6758], ["O", 0.9703, 0.7662, 0.9551]]}, "structure_after_r2scan": {"lattice_angstrom": [[10.88, 0.0, 0.0], [0.0, 10.88, 0.0], [0.0, 0.0, 31.075]], "sites_fractional": [["Si", 0.0128, 0.0279, 0.4377], ["Si", 0.2213, 0.2359, 0.4363], ["Si", 0.0171, 0.5229, 0.435], ["Si", 0.2165, 0.7326, 0.4373], ["Si", 0.5236, 0.0262, 0.4351], ["Si", 0.7332, 0.2313, 0.4376], ["Si", 0.5216, 0.525, 0.4397], ["Si", 0.7242, 0.7343, 0.4387], ["Si", 0.1226, 0.3793, 0.3923], ["Si", 0.3713, 0.1289, 0.3955], ["Si", 0.1173, 0.879, 0.3948], ["Si", 0.3723, 0.6285, 0.3975], ["Si", 0.6256, 0.3794, 0.3964], ["Si", 0.8725, 0.128, 0.3929], ["Si", 0.6237, 0.8766, 0.3937], ["Si", 0.8711, 0.631, 0.3951], ["Si", 0.9986, 0.2521, 0.3494], ["Si", 0.2506, 0.9994, 0.351], ["Si", 0.9968, 0.7522, 0.3502], ["Si", 0.2533, 0.5017, 0.3505], ["Si", 0.4994, 0.2528, 0.3514], ["Si", 0.751, 0.9986, 0.3497], ["Si", 0.4969, 0.7505, 0.3509], ["Si", 0.7512, 0.5004, 0.3509], ["Si", 0.125, 0.125, 0.3063], ["Si", 0.375, 0.375, 0.3063], ["Si", 0.125, 0.625, 0.3063], ["Si", 0.375, 0.875, 0.3063], ["Si", 0.625, 0.125, 0.3063], ["Si", 0.875, 0.375, 0.3063], ["Si", 0.625, 0.625, 0.3063], ["Si", 0.875, 0.875, 0.3063], ["Si", 0.0, 0.0, 0.2626], ["Si", 0.25, 0.25, 0.2626], ["Si", 0.0, 0.5, 0.2626], ["Si", 0.25, 0.75, 0.2626], ["Si", 0.5, 0.0, 0.2626], ["Si", 0.75, 0.25, 0.2626], ["Si", 0.5, 0.5, 0.2626], ["Si", 0.75, 0.75, 0.2626], ["Si", 0.125, 0.375, 0.2188], ["Si", 0.375, 0.125, 0.2188], ["Si", 0.125, 0.875, 0.2188], ["Si", 0.375, 0.625, 0.2188], ["Si", 0.625, 0.375, 0.2188], ["Si", 0.875, 0.125, 0.2188], ["Si", 0.625, 0.875, 0.2188], ["Si", 0.875, 0.625, 0.2188], ["Si", 0.0, 0.25, 0.1751], ["Si", 0.25, 0.0, 0.1751], ["Si", 0.0, 0.75, 0.1751], ["Si", 0.25, 0.5, 0.1751], ["Si", 0.5, 0.25, 0.1751], ["Si", 0.75, 0.0, 0.1751], ["Si", 0.5, 0.75, 0.1751], ["Si", 0.75, 0.5, 0.1751], ["Si", 0.125, 0.125, 0.1313], ["Si", 0.375, 0.375, 0.1313], ["Si", 0.125, 0.625, 0.1313], ["Si", 0.375, 0.875, 0.1313], ["Si", 0.625, 0.125, 0.1313], ["Si", 0.875, 0.375, 0.1313], ["Si", 0.625, 0.625, 0.1313], ["Si", 0.875, 0.875, 0.1313], ["Si", 0.0028, 0.9937, 0.0891], ["Si", 0.2538, 0.2492, 0.087], ["Si", 0.0003, 0.4966, 0.088], ["Si", 0.2554, 0.7479, 0.0865], ["Si", 0.5021, 0.9952, 0.0863], ["Si", 0.7488, 0.2534, 0.0874], ["Si", 0.5028, 0.496, 0.0854], ["Si", 0.7518, 0.7496, 0.0869], ["Si", 0.1234, 0.3713, 0.044], ["Si", 0.3809, 0.1245, 0.0426], ["Si", 0.1255, 0.8706, 0.0435], ["Si", 0.3818, 0.6243, 0.0407], ["Si", 0.628, 0.3728, 0.0387], ["Si", 0.8782, 0.1228, 0.0489], ["Si", 0.6265, 0.8689, 0.0408], ["Si", 0.8756, 0.6199, 0.0442], ["Si", 0.0182, 0.2199, 0.0037], ["Si", 0.2301, 0.0204, 0.0038], ["Si", 0.0245, 0.7176, 0.0022], ["Si", 0.231, 0.515, 0.0028], ["Si", 0.5277, 0.2189, 0.9964], ["Si", 0.7417, 0.0197, 0.0047], ["Si", 0.5304, 0.7205, 0.9946], ["Si", 0.7422, 0.5164, 0.9968], ["Ta", 0.7039, 0.9984, 0.6681], ["O", 0.1213, 0.4217, 0.6274], ["O", 0.659, 0.8998, 0.7236], ["O", 0.5392, 0.1237, 0.5893], ["O", 0.3578, 0.3441, 0.6553], ["O", 0.9285, 0.8378, 0.7387], ["O", 0.7835, 0.2963, 0.8003], ["O", 0.5415, 0.672, 0.8622], ["O", 0.2532, 0.8461, 0.8694], ["O", 0.6694, 0.085, 0.7893], ["O", 0.9604, 0.4232, 0.7656], ["Ta", 0.4936, 0.8206, 0.7046], ["O", 0.5231, 0.8978, 0.837], ["O", 0.9135, 0.2215, 0.8677], ["Ta", 0.2023, 0.9816, 0.9025], ["O", 0.7227, 0.0745, 0.8703], ["Ta", 0.302, 0.0363, 0.7385], ["O", 0.1158, 0.1334, 0.449], ["Ta", 0.6447, 0.2632, 0.5992], ["O", 0.0204, 0.9793, 0.6663], ["O", 0.2592, 0.8098, 0.4809], ["O", 0.8862, 0.8156, 0.5664], ["O", 0.7218, 0.8226, 0.9054], ["Nb", 0.2171, 0.4469, 0.9017], ["O", 0.2517, 0.6259, 0.6283], ["Ta", 0.4964, 0.0299, 0.5393], ["O", 0.9507, 0.451, 0.4745], ["O", 0.1094, 0.9069, 0.588], ["O", 0.7482, 0.8384, 0.8055], ["O", 0.4417, 0.4663, 0.8057], ["Ta", 0.5823, 0.1641, 0.8993], ["O", 0.2725, 0.4402, 0.5554], ["Ta", 0.919, 0.8003, 0.8017], ["O", 0.6033, 0.3329, 0.6527], ["O", 0.0591, 0.4026, 0.9055], ["Ta", 0.9825, 0.8331, 0.6265], ["O", 0.5281, 0.349, 0.5634], ["O", 0.033, 0.2373, 0.5327], ["O", 0.6712, 0.9845, 0.536], ["Ta", 0.2117, 0.7065, 0.8309], ["O", 0.7755, 0.7981, 0.4829], ["O", 0.4137, 0.1738, 0.523], ["O", 0.6738, 0.5337, 0.795], ["Ta", 0.3874, 0.3572, 0.5233], ["O", 0.5086, 0.2256, 0.8497], ["O", 0.3232, 0.1486, 0.694], ["Ta", 0.6123, 0.9286, 0.7855], ["O", 0.9446, 0.2544, 0.96], ["O", 0.7126, 0.2772, 0.9125], ["O", 0.2762, 0.9633, 0.9578], ["Ta", 0.1275, 0.4461, 0.758], ["O", 0.4282, 0.669, 0.6884], ["Nb", 0.8756, 0.3427, 0.9129], ["O", 0.8173, 0.9756, 0.9622], ["O", 0.7973, 0.2687, 0.4834], ["Ta", 0.8942, 0.8772, 0.9191], ["O", 0.4794, 0.9684, 0.4809], ["O", 0.1229, 0.3181, 0.7078], ["O", 0.8224, 0.0717, 0.7089], ["Ta", 0.8286, 0.9174, 0.5247], ["O", 0.9119, 0.0463, 0.5653], ["O", 0.8197, 0.8739, 0.6466], ["O", 0.9325, 0.8153, 0.8632], ["O", 0.2279, 0.3322, 0.7849], ["O", 0.2167, 0.6096, 0.8842], ["O", 0.0106, 0.6618, 0.6093], ["Ta", 0.1941, 0.2939, 0.655], ["O", 0.3479, 0.1319, 0.7851], ["O", 0.8509, 0.4644, 0.8641], ["O", 0.2535, 0.1155, 0.8779], ["O", 0.4853, 0.7688, 0.947], ["Ta", 0.4818, 0.2583, 0.6916], ["O", 0.1334, 0.0327, 0.7457], ["Ta", 0.8185, 0.1397, 0.8242], ["O", 0.627, 0.1293, 0.4499], ["O", 0.3535, 0.6984, 0.8004], ["O", 0.5676, 0.1136, 0.6909], ["O", 0.9477, 0.9797, 0.4827], ["O", 0.9975, 0.4778, 0.5541], ["O", 0.5271, 0.0001, 0.9128], ["O", 0.5546, 0.7313, 0.7598], ["Ta", 0.9083, 0.3518, 0.5238], ["O", 0.486, 0.239, 0.9461], ["Nb", 0.1267, 0.5562, 0.5841], ["O", 0.1946, 0.5648, 0.7184], ["Ta", 0.2338, 0.8561, 0.5386], ["O", 0.9222, 0.0289, 0.794], ["O", 0.7875, 0.3254, 0.5689], ["Ta", 0.2453, 0.6925, 0.6815], ["O", 0.129, 0.6181, 0.987], ["O", 0.6239, 0.6291, 0.4536], ["O", 0.1878, 0.6937, 0.5503], ["O", 0.1016, 0.805, 0.8003], ["Ta", 0.073, 0.0922, 0.5654], ["Ta", 0.8279, 0.4669, 0.8061], ["O", 0.2832, 0.4501, 0.9585], ["O", 0.5592, 0.8889, 0.6536], ["Ta", 0.5214, 0.6201, 0.8058], ["O", 0.0283, 0.9879, 0.9111], ["O", 0.8155, 0.4688, 0.9546], ["O", 0.3075, 0.3555, 0.8631], ["O", 0.4749, 0.3068, 0.7479], ["O", 0.1279, 0.1245, 0.9895], ["O", 0.4492, 0.9403, 0.753], ["O", 0.637, 0.6185, 0.9835], ["O", 0.3122, 0.8674, 0.6989], ["O", 0.1791, 0.021, 0.5243], ["O", 0.144, 0.5567, 0.8048], ["O", 0.6405, 0.1197, 0.9873], ["O", 0.7355, 0.1253, 0.6285], ["Ta", 0.3876, 0.2981, 0.8092], ["Ta", 0.558, 0.8334, 0.8948], ["O", 0.2714, 0.3091, 0.4781], ["O", 0.1186, 0.6252, 0.4527], ["O", 0.4696, 0.4651, 0.4846], ["O", 0.9005, 0.6351, 0.7979], ["O", 0.1455, 0.1649, 0.615], ["Ta", 0.9698, 0.9942, 0.7235], ["O", 0.3871, 0.9039, 0.5609], ["O", 0.0899, 0.765, 0.6717], ["O", 0.9643, 0.7624, 0.9555]]}, "definitions": "The barrier for holes is the channel's valence edge less the insulator's, and that for electrons is the insulator's conduction edge less the channel's. By our own rule, the glass's valence edge passes over one filled level for every 20 anions, which in oxides usually puts it 0.2 to 0.7 eV under the highest, and with nitrogen can put it further. Its conduction edge passes over up to as many empty levels that are spread over fewer than ten atoms.", "run_times": ["r²SCAN and HSE06 on the channel's crystal in our DFT code (8 atoms): 26 s on 16 vCPUs (Intel Xeon).", "melt, quench and vibrations of the glass with PET-MAD, 6 runs (98 atoms): 965 to 2,458 s each on 4 vCPUs (AMD EPYC, Intel Xeon).", "r²SCAN relaxation of the glass in our DFT code, 6 runs (98 atoms): 195 to 579 s each on 16 vCPUs (AMD EPYC, Intel Xeon).", "levels of the glass in our DFT code, once with HSE06 and twice with dielectric-dependent PBE0, 6 runs (98 atoms): 255 to 442 s each on 16 vCPUs (AMD EPYC, Intel Xeon).", "melt and quench of the insulator on the channel with PET-MAD, 10 runs (209 atoms): 498 to 1,234 s each on 16 vCPUs (AMD EPYC, Intel Xeon).", "r²SCAN relaxation of the stack in our DFT code, 10 runs (209 atoms): 103 to 604 s each on 16 vCPUs (AMD EPYC, Intel Xeon)."]}